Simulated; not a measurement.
{"formula": "Ti2Cr3Co", "space_group": "R-3m", "property": "optical response and colour of a metal", "method": {"name": "r²SCAN", "program": "dft", "known_error": "In our tests on 21 metals, its reflectance near 633 nm missed the measured one by 4 percentage points in the median, but by 19 to 28 in copper, TiN and AuAl₂, and in an earlier test by 38 in VN."}, "notes": ["The spectrum is that of independent particles, without local fields or spin–orbit coupling. The free electrons' damping isn't calculated, but taken as 0.1 eV. The transitions between bands are smeared by 0.1 eV, and their lifetimes, which would smooth peaks and dips, are left out.", "A reflectance is a flat surface's at normal incidence, and the colour is that of its mirror reflection in daylight. They and ε are means over polarisations. The film is free-standing and has that mean ε, and the sunlight is AM1.5G. The sphere is far smaller than the wavelength, and a value for a range is a mean over photon energy.", "These are the figures of the magnetic order that is given, and can change much with that order. The plasma energy and colour can be far off if the moments are false. Its magnetic order, with its orbitals, has less symmetry than the structure, and so adds to any difference between polarisations. Domains, or warmth, would average that part out.", "The lowest plasmon is taken as the first energy at which ε₁ rises through zero with an ε₂ under 2, or under 5 if that zero is sharp. The strongest peak of energy loss can lie far higher. Over 8 eV ε₁ often grazes zero, so the plasmon can be many eV wide, and another zero could have counted. Its energy hasn't been tested against measurement.", "The remaining notes are on the crystal's structure and ground state.", "r²SCAN puts the magnetic metals Cr, Fe and Co too low in energy beside many of their compounds, so one that has been made can seem unstable, most of all where that element is among its competing phases.", "r²SCAN can give a metal moments that are too large, or that the real one lacks, and can choose the wrong order."], "caution": "The crystal's structure or ground state is in some doubt; see the notes after the results.", "structure": {"cell": {"a": 4.787, "c": 12.087}, "sites": [["Ti", "6c", 0, 0, 0.374], ["Cr", "9d", 0.5, 0, 0.5], ["Co", "3a", 0, 0, 0]], "relaxed_in": "r²SCAN", "starting_structure": "a calculated one from the Alexandria database"}, "values": {"unscreened_plasma_energy_of_free_electrons_eV": 3.62, "polarisation_of_plasmon_and_onset": "across c", "lowest_plasmon_eV": 10.79, "interband_onset_eV": null, "reflectance_percent": {"450 nm": 58, "550 nm": 61, "633 nm": 61, "650 nm": 61}, "permittivity_at_633_nm": {"ε1": 1.2, "ε2": 33}, "interband_ε2": {"0.5 eV": 52, "0.75 eV": 47, "1 eV": 50, "1.25 eV": 41, "1.5 eV": 38, "2 eV": 32, "3 eV": 21, "5 eV": 9.9}, "colour_CIELAB": {"L*": 82, "a*": 0, "b*": 2, "C*": 2}, "sunlight_absorbed_by_an_opaque_piece_percent": 38, "daylight_through_a_10_nm_film_percent": 14, "width_of_hyperbolic_range_eV": null, "absorption_of_a_small_sphere_in_water_um2_per_um3": {"400 to 700 nm": 9.9, "700 to 1350 nm": 3.3}, "mean_interband_ε2_from_800_to_2500_nm": 45}, "ground_state": {"method": "r²SCAN", "program": "dft", "energy_above_hull_meV_per_atom": 163, "magnetic_order": "ferrimagnetic"}, "notes_on_the_results": {"notes": ["The free electrons' plasma energy is 3.62 eV (3.8 across c and 3.3 along c). The plasmon is given for light polarised across c, where the crystal conducts best. That polarisation's ε₁ first rises through zero at 0.60 eV, but with an ε₂ of 53 that is too damped to count as a plasmon. The lowest zero that is sharp, or has little loss, is the plasmon at 10.79 eV.", "For light polarised across c, the ε₂ of the transitions between bands is already over 1 at 0.3 eV, the lowest energy that is looked at, so no onset is given. A clear window, in which it stays under 1 just above the plasmon, is looked for only where the plasmon lies under 5 eV.", "At 633 nm, by axis, ε is 2.8 + 32i across c and −1.9 + 35i along c. Depending on the polarisation, it reflects 60% across c and 63% along c, a contrast of 3 points.", "The absorption of a small sphere of it in water has no strong, clear peak between 0.5 and 5 eV, but rises to 45 μm² per μm³ by 5 eV. The sphere's plasmon needs ε₁ near −3.5 and a small ε₂.", "From 1.80 eV to 2.44 eV, ε₁ is negative for one polarisation and positive for another, and that is the widest of several such stretches. But to count as hyperbolic it has to be larger in size than ε₂ in both, and no such range is 0.05 eV wide. Within that stretch it comes nearest at 2.14 eV, where ε is 3.1 + 31i across c and −4.1 + 31i along c.", "The order of its spins splits polarisations that the structure makes alike, so its contrast between polarisations and any hyperbolic range may owe something to that order, and aren't given as values.", "The remaining notes are on the crystal's structure and ground state.", "In its magnetic order, a distortion strains the crystal by up to 2.6% and shifts atoms by up to 0.02 Å, which is averaged out in the structure that is given."]}, "run_times": {"this_property": ["r²SCAN single point with independent-particle optics (6 atoms, 1,100 k-points, 100 bands, k·p interpolation between the k-points, spin-polarised): 75 s on 16 vCPUs (AMD EPYC)."]}}